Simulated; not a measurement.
{"formula": "LiCl", "space_group": "Fm-3m", "property": "relaxed structure and ground state", "method": {"name": "PBE", "program": "dft", "in_general": "The crystal is relaxed with density functional theory in a plane-wave PAW code, using PBE, a GGA functional, with spin. DFT starts from a learned potential's guess (PET-MAD or PET-OMat) where that lies near the starting structure, and from the starting structure too where the guess goes far. A few collinear magnetic orders are tried wherever a moment survives, and the relaxation keeps the starting symmetry unless such an order lowers it. All this is at 0 K, for perfectly ordered crystals, without zero-point energy, spin–orbit coupling, a Hubbard U or long-range dispersion forces."}, "values": {"volume_Å3_per_atom": 17.08, "density_g_per_cm3": 2.06, "formation_energy_eV_per_atom": -1.851, "band_gap_eV": 6.26, "least_direct_gap_eV": 6.26, "magnetic_order": "none"}, "structure": {"cell": {"a": 5.15}, "sites": [["Li", "4a", 0, 0, 0], ["Cl", "4b", 0.5, 0.5, 0.5]], "relaxed_in": "PBE", "starting_structure": "a measured one from the Crystallography Open Database", "before_relaxation": {"space_group": "Fm-3m", "cell": {"a": 5.143}, "sites": [["Li", "4a", 0, 0, 0], ["Cl", "4b", 0.5, 0.5, 0.5]]}}, "measured": ["Measured at an unlisted temperature: a = 5.143 Å (Physikalische Zeitschrift 24, 209, 1923; COD 1010326). Cells that old were often given in kX units, and so may be 0.2% too short. The relaxed volume is 0.4% larger."], "notes_on_the_results": {"notes": ["Relaxed LiCl: space group Fm-3m, 2 atoms in the primitive cell, 17.08 Å³ per atom, 2.06 g/cm³", "Neighbours: Li has 6 Cl at 2.58 Å [LiCl₆ octahedron]. Cl has 6 Li at 2.58 Å. The shortest Li–Li distance is 3.64 Å.", "Formation energy: −1.851 eV per atom, from bcc Li (space group Im-3m) and Cl₂ molecules.", "Magnetism: no moments survive from a start with parallel spins.", "Band gap (PBE): 6.26 eV, direct, at Γ. The valence bands are as high at a point near k = (0.11, 0.11, 0), to within 0.01 eV. Here k is in the reciprocal axes of the conventional cell."]}, "run_times": {"this_calculation": ["PBE single point, 2 runs (2 atoms): 1 s (7×7×7 k-mesh, spin-polarised) and 1 s (10×10×10 k-mesh) on 4 vCPUs (Intel Xeon).", "PBE relaxation (2 atoms, 7×7×7 k-mesh, 4 steps): 1 s on 4 vCPUs (Intel Xeon).", "PBE single point with band energies, 2 runs (2 atoms, 7×7×7 k-mesh): 1 s (bands at 69 k-points) and 1 s (bands at 9 k-points) on 4 vCPUs (Intel Xeon).", "Together these used 20 vCPU-seconds."]}}